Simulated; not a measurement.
{"formula": "BaSnSiSe4", "space_group": "P2_1/m", "property": "electric field gradients and quadrupole couplings", "method": {"name": "r²SCAN+rVV10", "program": "dft", "known_error": "In our tests on 74 crystals, 83 quadrupole couplings of various elements lay typically 10% from the measured ones, and within 25% four times in five, though small ones can be far off."}, "notes": ["The gradients are for atoms at rest. Vzz is the tensor's principal value of largest size. A coupling is the size of eQVzz/h, for the isotope's tabulated quadrupole moment Q (Stone, IAEA, INDC(NDS)-0833, 2021). A site's number counts its element's sites in the structure's order.", "Spin–orbit coupling is left out, which can move the gradients at and beside Sn. In our tests it moved some heavy elements' by next to nothing, and Bi's in Bi₂Se₃ by over half.", "The remaining notes are on the crystal's structure and ground state.", "The gap in r²SCAN+rVV10 is typically 20 to 30% too narrow, by our tests."], "caution": "Some of these results are doubtful; see the notes after them.", "values": {"sites": {"Ba": {"Vzz_1e21_V_per_m2": 4.52, "asymmetry": 0.51, "Vzz_axis": "at 60° to its shortest bond (to Se)", "isotope": "137Ba", "quadrupole_coupling_size_MHz": 25.8, "highest_NQR_line_MHz": 13.4}, "Sn": {"Vzz_1e21_V_per_m2": 9.97, "asymmetry": 0.7}, "Si": {"Vzz_1e21_V_per_m2": 0.75, "asymmetry": 0.67}, "Se1": {"Vzz_1e21_V_per_m2": 22.6, "asymmetry": 0.17}, "Se2": {"Vzz_1e21_V_per_m2": -19.8, "asymmetry": 0.9}, "Se3": {"Vzz_1e21_V_per_m2": 19.6, "asymmetry": 0.7}}}, "structure": {"cell": {"a": 6.923, "b": 6.949, "c": 8.796, "beta": 108.84}, "sites": [["Ba", "2e", 0.2273, 0.25, 0.4376], ["Sn", "2e", 0.261, 0.25, 0.9738], ["Si", "2e", 0.7166, 0.25, 0.8062], ["Se", "2e", 0.9061, 0.25, 0.639], ["Se", "2e", 0.9095, 0.25, 0.0704], ["Se", "4f", 0.4918, 0.0087, 0.2456]], "relaxed_in": "r²SCAN+rVV10", "starting_structure": "a calculated one from the Alexandria database"}, "ground_state": {"method": "r²SCAN+rVV10", "program": "dft", "energy_above_hull_meV_per_atom": 28, "magnetic_order": "none"}, "notes_on_the_results": {"notes": ["Where the asymmetry is near 1, Vzz's sign and axis say little."]}, "run_times": {"this_property": ["r²SCAN+rVV10 single point with electric field gradients (14 atoms, 96 k-points): 15 s on 16 vCPUs (AMD EPYC)."]}}